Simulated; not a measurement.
{"formula": "Ti(IO3)4", "space_group": "P-1", "property": "infrared spectrum", "method": {"name": "r²SCAN, from the harmonic vibrations at Γ and the Born charges", "program": "dft", "known_error": "In our tests of r²SCAN on 200 measured infrared and Raman lines of 41 crystals, half of the frequencies were within 1.6% and nine in ten within 7%, soft ones worst, but no intensity was compared with a measurement."}, "notes": ["By symmetry, the optical modes are 24Ag, seen in Raman spectra alone; and 24Au, seen in infrared spectra alone.", "Only a few kinds of bond are examined in naming a mode's motion, so it may also stretch others.", "The lines are at their harmonic, transverse frequencies. Stability away from Γ wasn't calculated. Intensities are areas, averaged over directions and for a mole of the formula as it's written. A relative one has the largest as 100, and is null where symmetry forbids the line. Only the main shares of the kinetic energy are given.", "The values leave out spin–orbit coupling.", "The remaining notes are on the crystal's structure and ground state.", "The gap in r²SCAN is typically 20 to 30% too narrow, by our tests."], "values": {"infrared_active_lines": 24, "strongest_line_cm-1": 617, "its_intensity_km_per_mol": 4321, "total_intensity_km_per_mol": 21666, "highest_polar_longitudinal_frequency_cm-1": 877, "lines": [{"frequency_cm-1": 49, "symmetry": "Ag", "relative_intensity": null, "raman_active": true, "kinetic_energy": "O 76%, I 24%"}, {"frequency_cm-1": 57, "symmetry": "Ag", "relative_intensity": null, "raman_active": true, "kinetic_energy": "I 75%, O 25%"}, {"frequency_cm-1": 73, "symmetry": "Ag", "relative_intensity": null, "raman_active": true, "kinetic_energy": "O 56%, I 44%"}, {"frequency_cm-1": 78, "symmetry": "Au", "relative_intensity": 17, "raman_active": false, "kinetic_energy": "I 62%, O 23%, Ti 16%"}, {"frequency_cm-1": 80, "symmetry": "Au", "relative_intensity": 5, "raman_active": false, "kinetic_energy": "I 75%, O 22%"}, {"frequency_cm-1": 94, "symmetry": "Ag", "relative_intensity": null, "raman_active": true, "kinetic_energy": "I 54%, O 46%"}, {"frequency_cm-1": 106, "symmetry": "Au", "relative_intensity": 0, "raman_active": false, "kinetic_energy": "I 55%, O 38%"}, {"frequency_cm-1": 110, "symmetry": "Ag", "relative_intensity": null, "raman_active": true, "kinetic_energy": "I 56%, O 44%"}, {"frequency_cm-1": 117, "symmetry": "Au", "relative_intensity": 6, "raman_active": false, "kinetic_energy": "O 90%"}, {"frequency_cm-1": 128, "symmetry": "Au", "relative_intensity": 11, "raman_active": false, "kinetic_energy": "O 88%"}, {"frequency_cm-1": 130, "symmetry": "Ag", "relative_intensity": null, "raman_active": true, "kinetic_energy": "I 57%, O 43%"}, {"frequency_cm-1": 157, "symmetry": "Ag", "relative_intensity": null, "raman_active": true, "kinetic_energy": "I 75%, O 25%"}, {"frequency_cm-1": 158, "symmetry": "Au", "relative_intensity": 8, "raman_active": false, "kinetic_energy": "O 87%"}, {"frequency_cm-1": 168, "symmetry": "Au", "relative_intensity": 7, "raman_active": false, "kinetic_energy": "O 76%, I 16%"}, {"frequency_cm-1": 178, "symmetry": "Ag", "relative_intensity": null, "raman_active": true, "kinetic_energy": "O 63%, I 37%"}, {"frequency_cm-1": 188, "symmetry": "Ag", "relative_intensity": null, "raman_active": true, "kinetic_energy": "O 56%, I 44%"}, {"frequency_cm-1": 210, "symmetry": "Ag", "relative_intensity": null, "raman_active": true, "kinetic_energy": "O 86%"}, {"frequency_cm-1": 215, "symmetry": "Au", "relative_intensity": 7, "raman_active": false, "kinetic_energy": "O 90%"}, {"frequency_cm-1": 219, "symmetry": "Au", "relative_intensity": 69, "raman_active": false, "kinetic_energy": "O 69%, Ti 19%"}, {"frequency_cm-1": 224, "symmetry": "Ag", "relative_intensity": null, "raman_active": true, "kinetic_energy": "O 89%"}, {"frequency_cm-1": 242, "symmetry": "Au", "relative_intensity": 21, "raman_active": false, "kinetic_energy": "Ti 49%, O 46%"}, {"frequency_cm-1": 267, "symmetry": "Au", "relative_intensity": 4, "raman_active": false, "kinetic_energy": "O 44%, Ti 42%"}, {"frequency_cm-1": 282, "symmetry": "Au", "relative_intensity": 35, "raman_active": false, "kinetic_energy": "O 73%"}, {"frequency_cm-1": 299, "symmetry": "Au", "relative_intensity": 7, "raman_active": false, "kinetic_energy": "O 88%"}, {"frequency_cm-1": 311, "symmetry": "Ag", "relative_intensity": null, "raman_active": true, "kinetic_energy": "O 88%"}, {"frequency_cm-1": 329, "symmetry": "Ag", "relative_intensity": null, "raman_active": true, "kinetic_energy": "O 88%"}, {"frequency_cm-1": 334, "symmetry": "Au", "relative_intensity": 8, "raman_active": false, "kinetic_energy": "O 87%"}, {"frequency_cm-1": 338, "symmetry": "Ag", "relative_intensity": null, "raman_active": true, "kinetic_energy": "O 90%"}, {"frequency_cm-1": 358, "symmetry": "Au", "relative_intensity": 3, "raman_active": false, "kinetic_energy": "O 87%"}, {"frequency_cm-1": 358, "symmetry": "Ag", "relative_intensity": null, "raman_active": true, "kinetic_energy": "O 98%"}, {"frequency_cm-1": 371, "symmetry": "Ag", "relative_intensity": null, "raman_active": true, "kinetic_energy": "O 91%"}, {"frequency_cm-1": 383, "symmetry": "Au", "relative_intensity": 3, "raman_active": false, "kinetic_energy": "O 46%, Ti 38%, I 15%"}, {"frequency_cm-1": 418, "symmetry": "Ag", "relative_intensity": null, "raman_active": true, "kinetic_energy": "O 90%"}, {"frequency_cm-1": 441, "symmetry": "Au", "relative_intensity": 14, "raman_active": false, "kinetic_energy": "O 63%, Ti 27%"}, {"frequency_cm-1": 475, "symmetry": "Ag", "relative_intensity": null, "raman_active": true, "kinetic_energy": "O 92%"}, {"frequency_cm-1": 487, "symmetry": "Au", "relative_intensity": 30, "raman_active": false, "kinetic_energy": "O 68%, Ti 22%"}, {"frequency_cm-1": 617, "symmetry": "Au", "relative_intensity": 100, "raman_active": false, "kinetic_energy": "O 88%", "motion": "stretches I–O"}, {"frequency_cm-1": 634, "symmetry": "Au", "relative_intensity": 41, "raman_active": false, "kinetic_energy": "O 91%", "motion": "stretches I–O"}, {"frequency_cm-1": 643, "symmetry": "Ag", "relative_intensity": null, "raman_active": true, "kinetic_energy": "O 93%", "motion": "stretches I–O"}, {"frequency_cm-1": 686, "symmetry": "Ag", "relative_intensity": null, "raman_active": true, "kinetic_energy": "O 92%", "motion": "stretches I–O"}, {"frequency_cm-1": 707, "symmetry": "Ag", "relative_intensity": null, "raman_active": true, "kinetic_energy": "O 91%", "motion": "stretches I–O"}, {"frequency_cm-1": 716, "symmetry": "Au", "relative_intensity": 63, "raman_active": false, "kinetic_energy": "O 92%", "motion": "stretches I–O"}, {"frequency_cm-1": 738, "symmetry": "Au", "relative_intensity": 29, "raman_active": false, "kinetic_energy": "O 89%", "motion": "stretches I–O"}, {"frequency_cm-1": 799, "symmetry": "Ag", "relative_intensity": null, "raman_active": true, "kinetic_energy": "O 90%", "motion": "stretches I–O"}, {"frequency_cm-1": 814, "symmetry": "Au", "relative_intensity": 6, "raman_active": false, "kinetic_energy": "O 91%", "motion": "stretches I–O"}, {"frequency_cm-1": 850, "symmetry": "Ag", "relative_intensity": null, "raman_active": true, "kinetic_energy": "O 89%", "motion": "stretches I–O"}, {"frequency_cm-1": 850, "symmetry": "Au", "relative_intensity": 6, "raman_active": false, "kinetic_energy": "O 90%", "motion": "stretches I–O"}, {"frequency_cm-1": 870, "symmetry": "Ag", "relative_intensity": null, "raman_active": true, "kinetic_energy": "O 95%", "motion": "stretches I–O"}]}, "structure": {"cell": {"a": 5.38, "b": 6.813, "c": 7.521, "alpha": 89.91, "beta": 75.39, "gamma": 77.88}, "sites": [["Ti", "1a", 0, 0, 0], ["I", "2i", 0.0761, 0.3149, 0.3216], ["I", "2i", 0.4818, 0.2611, 0.7768], ["O", "2i", 0.0621, 0.738, 0.872], ["O", "2i", 0.1551, 0.4423, 0.6124], ["O", "2i", 0.262, 0.9036, 0.1304], ["O", "2i", 0.2751, 0.0743, 0.7991], ["O", "2i", 0.3389, 0.8005, 0.4557], ["O", "2i", 0.3483, 0.4045, 0.1828]], "relaxed_in": "r²SCAN", "starting_structure": "a calculated one from the Open Quantum Materials Database"}, "ground_state": {"method": "r²SCAN", "program": "dft", "energy_above_hull_meV_per_atom": 0, "magnetic_order": "none"}, "notes_on_the_results": {"notes": ["The Born charges, as means over directions and each element's atoms, are 7.32 for Ti, 4.58 for I and −2.14 for O. A line's dipole needn't follow from the mean Born charges, since their principal values run from 6.32 to 9.12 for Ti, from 2.55 to 6.60 for I and from −5.92 to −0.69 for O."]}, "run_times": {"this_property": ["r²SCAN DFPT Γ-point phonons, permittivity and Born charges with their ground state (17 atoms, 60 k-points, further k-points of its own for the field's response): 65 s on 16 vCPUs (AMD EPYC)."]}}